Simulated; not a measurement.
{"formula": "LaSnBi3", "space_group": "Pbcm", "property": "Mössbauer parameters", "of": {"nucleus": "119Sn"}, "method": {"name": "r²SCAN+rVV10", "program": "dft", "known_error": "In our tests its isomer shifts missed 27 measured ones by 0.12 mm/s on average, and its splittings were typically a quarter off, and too large for tin(II)."}, "notes": ["The parameters are for atoms at rest. Velocities are for the γ ray of 23.87 keV. The splitting has the sign of eQVzz, for the excited level's tabulated quadrupole moment Q of −132 mb (Stone, IAEA, INDC(NDS)-0833, 2021).", "The isomer shift is against CaSnO₃ or SnO₂, from the density at the nucleus by a straight line that is fitted to the measured shifts of 27 sites. How well it ranks similar crystals hasn't been tested.", "Spin–orbit coupling is left out, which can move the gradients at and beside Sn and Bi. In our tests it moved some heavy elements' by next to nothing, and Bi's in Bi₂Se₃ by over half.", "Where the asymmetry is near 1, the signs and Vzz's axis say little."], "structure": {"cell": {"a": 14.806, "b": 6.42, "c": 6.616}, "sites": [["La", "4d", 0.1756, 0.0029, 0.25], ["Sn", "4c", 0.3871, 0.25, 0], ["Bi", "4c", 0.0005, 0.25, 0], ["Bi", "4d", 0.2306, 0.5049, 0.25], ["Bi", "4d", 0.4056, 0.8063, 0.25]], "relaxed_in": "r²SCAN+rVV10", "starting_structure": "a calculated one from the Alexandria database"}, "values": {"sites": {"Sn": {"isomer_shift_mm_per_s": 3.12, "quadrupole_splitting_mm_per_s": 0.62, "Vzz_1e21_V_per_m2": -6.69, "asymmetry": 0.88, "Vzz_axis": "at 88° to its shortest bond (to Bi)"}}}, "ground_state": {"method": "r²SCAN+rVV10", "program": "dft", "energy_above_hull_meV_per_atom": 78, "magnetic_order": "none"}, "notes_on_the_results": {"notes": ["By Löwdin's projections, Sn's valence shell holds 1.78 s and 2.21 p electrons, of which the p orbital along the axis of Vzz holds 0.77 electrons, and the two across it 0.72 each on average. These counts move charge from anions to cations, so they compare only between sites with like neighbours, and to about 0.03 electron. In our tests an imbalance of under 0.2 electron followed the gradient poorly. In a few test crystals an s electron was worth about +3.6 mm/s of shift, and a p electron −0.4."]}, "run_times": {"this_property": ["r²SCAN+rVV10 single point with electric field gradients, 2 runs (20 atoms): 39 s (168 k-points) and 48 s (294 k-points) on 16 vCPUs (Intel Xeon).", "r²SCAN+rVV10 single point (20 atoms, 168 k-points): 93 s on 16 vCPUs (Intel Xeon).", "Together these used 48 vCPU-minutes."]}}